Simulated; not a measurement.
{"material": "amorphous SiO₂/largely crystalline HfO₂ with an oxide layer of 50% Ce and 50% Sc", "family": "dipole layers between amorphous silica and largely crystalline hafnia", "design": {"dopant": "Sc", "codopant": "Ce", "share": 50}, "added_cations_1e14_per_cm2": {"Ce": 3.63, "Sc": 3.63}, "method": "Learned potentials made this structure. NEP89 quenched the two films, and PET-MAD relaxed them, and then, with every mass set to 25 u, melted the middle of the stack at 5000 K, held it at 3200 K for 4.5 ps, cooled it to 1400 K in 9 ps and then to 100 K, and relaxed it. r²SCAN at 500 eV (PAW, Γ point, dipole correction) then relaxed it for up to 12 steps, towards 0.12 eV/Å. Atoms tagged 0 stayed where the potentials put them, and those tagged 2 moved as one body. The undoped stacks' and crystalline oxides' values were calculated beforehand in the DFT code, with the same PAW files. A threshold shift is the vacuum step of a blank, which is the same stack with a layer of HfO₂, less this stack's.", "check_against_measurements": "This method missed its check: for six elements, differences between mean shifts were 0.32 V off, where 0.25 was allowed and predicting no change gives 0.44. That supports a large change's direction, and not its size. The other quantities are unchecked. No measured shift was compared for Ce. Measured with Sc alone, in other stacks: −0.05 V for a whole film of its oxide, with fixed charge taken out (Adachi et al., ECS Transactions 11(4), 157, 2007).", "limits": "There is no silicon channel, gate metal or fixed charge, and the layer was put at the interface by hand. The potentials have no explicit long-range electrostatics. PET-MAD's energies favour large dipoles more than r²SCAN's do, so it probably exaggerates differences between layers. The slab's free faces can set its gap. The melt's height is fixed by an assumed volume for each oxide, which the added thickness mostly repeats.", "note": "This is one small glass. Its step scatters from glass to glass by 0.6 to 1.2 V, depending on the layer, so only the mean of many is a prediction. A state's shares are as the DFT code divides it among the atoms, and another division would give other shares.", "zero_of_the_shifts": "The blank only adds HfO₂ to HfO₂, which should shift nothing, yet its vacuum step lies 0.26 ± 0.05 V from that of the stack with no layer, for an unknown cause. So the zero of these shifts is unsure by about that much, and those from the blank were mostly more negative than the measured ones.", "threshold_shift_of_all_cells_V": {"mean": -0.417, "standard_error": 0.062, "cells": 126, "mean_from_the_stack_with_no_layer": -0.152}, "r2SCAN": {"vacuum_step_hafnia_less_silica_eV": -0.8, "slab_gap_eV": 1.071, "highest_filled_state_shares": {"O": 0.95, "Si": 0.0, "Hf": 0.04, "Ce": 0.01, "Sc": 0.0}, "lowest_empty_state_shares": {"O": 0.03, "Si": 0.0, "Hf": 0.0, "Ce": 0.96, "Sc": 0.0}, "threshold_shift_V": -0.976, "largest_force_left_eV_per_angstrom": 0.291, "dopants": {"Ce": {"effective_coordination_number": 5.32, "oxygen_bond_angstrom": 2.255, "share_of_its_oxygens_on_Si": 0.45, "share_of_its_oxygens_on_Hf": 0.65}, "Sc": {"effective_coordination_number": 5.03, "oxygen_bond_angstrom": 2.08, "share_of_its_oxygens_on_Si": 0.6, "share_of_its_oxygens_on_Hf": 0.55}}, "Si_O_Si_bridges": 36, "oxygens_on_one_Si": 24, "O_O_bonds": 0}, "structure_from_the_learned_potentials": {"cell_angstrom": [10.5, 10.5, 30.0], "elements": "O O Si O Si Si Si O O O O Si O O O O O O O Si O Si O Si O Si Si O O Si O Si O O O O O Si O O Si O Si Si O O Si O O O O Si Si O O O Si O Si O O O O O O O O Si O Si Si O O O O O Hf O O Hf Hf Hf O O Hf O O O O O Hf O O Hf Hf Hf Hf O O O O O Hf O Hf O O O Hf O O O O O O O Hf Hf Hf Hf Hf O Hf Hf O O O O O O Hf O O Hf O O O Hf O O Hf O O O O O O O Ce O O Ce O O O Sc O O Sc Sc Ce Sc Ce O O O", "tags": "1010111001001001011010101001001001000011101110100000010011100111011000101121211111112112222112121211112112212112222211111121211111112111122111111111111111111111111111", "positions_angstrom": [[3.554, 1.622, 10.279], [4.858, 1.587, 7.849], [5.099, 7.023, 9.668], [4.294, 5.002, 6.927], [6.91, 1.106, 15.766], [4.129, 0.525, 11.359], [9.821, 1.308, 11.211], [9.667, 4.363, 6.332], [8.791, 8.791, 8.475], [9.069, 0.889, 17.669], [9.619, 6.216, 7.995], [8.195, 3.984, 6.952], [4.415, 6.356, 10.953], [8.882, 0.385, 5.38], [7.023, 5.058, 6.596], [0.792, 1.971, 11.284], [2.601, 3.229, 6.116], [3.321, 9.663, 11.092], [7.892, 9.238, 11.483], [2.325, 1.642, 6.217], [9.951, 7.286, 10.263], [7.65, 1.052, 6.226], [3.409, 3.99, 12.736], [9.894, 7.629, 8.731], [5.506, 8.649, 12.608], [5.708, 5.776, 7.184], [1.197, 8.036, 6.456], [5.228, 4.318, 15.191], [0.794, 8.129, 8.053], [0.125, 5.529, 6.901], [5.997, 8.293, 10.033], [8.999, 10.402, 8.481], [2.305, 1.253, 7.82], [6.118, 3.61, 12.732], [0.942, 1.291, 5.474], [7.701, 0.554, 7.778], [5.988, 5.991, 8.772], [3.509, 1.893, 8.726], [8.315, 0.698, 14.996], [7.851, 4.776, 11.115], [3.042, 2.202, 16.87], [0.524, 9.231, 5.603], [6.32, 9.248, 11.305], [5.822, 8.902, 16.783], [8.65, 4.213, 13.742], [8.339, 3.732, 8.549], [0.286, 6.952, 11.588], [3.242, 3.494, 8.736], [4.696, 9.592, 7.292], [5.389, 7.23, 6.522], [7.774, 2.646, 6.173], [4.857, 0.524, 6.591], [4.173, 8.086, 7.2], [8.694, 2.433, 10.938], [3.883, 7.493, 8.694], [3.593, 0.827, 5.608], [8.81, 3.868, 10.145], [5.704, 0.236, 11.036], [7.484, 4.569, 12.726], [1.544, 5.079, 7.561], [6.196, 0.616, 5.693], [3.875, 1.24, 12.75], [5.702, 1.235, 14.754], [1.628, 6.082, 11.441], [0.556, 6.672, 5.835], [9.537, 0.281, 9.982], [9.635, 6.656, 12.686], [10.387, 0.167, 5.96], [2.803, 8.039, 6.339], [2.924, 4.26, 7.331], [9.834, 0.852, 14.382], [10.269, 0.291, 7.571], [4.931, 2.693, 21.328], [8.402, 0.899, 21.826], [6.004, 4.443, 22.796], [6.951, 7.78, 16.341], [1.729, 6.189, 23.773], [7.573, 2.634, 20.196], [9.865, 2.925, 18.98], [1.521, 2.732, 19.902], [6.121, 7.688, 14.279], [4.569, 2.635, 13.96], [6.716, 10.294, 16.752], [8.384, 8.001, 21.85], [9.414, 0.94, 23.55], [2.884, 0.646, 16.436], [0.302, 4.326, 20.651], [6.003, 0.942, 22.803], [8.2, 2.69, 23.897], [3.059, 7.941, 23.734], [6.892, 6.195, 22.178], [2.855, 0.947, 20.028], [1.808, 2.662, 17.843], [1.73, 9.686, 23.776], [4.024, 7.942, 21.902], [6.893, 2.691, 22.178], [8.82, 1.027, 19.696], [8.198, 6.185, 23.893], [2.792, 4.394, 20.106], [6.766, 6.018, 13.175], [7.863, 9.699, 19.987], [2.455, 6.238, 21.935], [9.416, 4.441, 23.538], [0.341, 8.065, 20.341], [1.937, 9.537, 15.865], [3.055, 0.938, 23.724], [10.478, 2.682, 22.834], [2.164, 7.445, 16.245], [6.893, 9.692, 22.181], [8.334, 4.467, 21.821], [4.928, 6.177, 21.341], [8.198, 9.686, 23.903], [10.477, 6.188, 22.837], [10.477, 9.686, 22.846], [6.002, 7.942, 22.805], [0.69, 4.436, 24.61], [3.955, 4.42, 21.846], [3.956, 0.957, 21.84], [8.855, 7.886, 19.821], [8.639, 4.47, 19.771], [5.762, 4.122, 17.114], [9.406, 8.317, 17.852], [9.415, 7.941, 23.546], [0.142, 6.736, 17.269], [3.057, 4.442, 23.722], [7.559, 6.305, 20.214], [4.391, 5.77, 17.291], [2.485, 9.636, 21.893], [4.204, 6.629, 13.872], [10.23, 4.946, 16.436], [3.377, 7.466, 18.074], [4.975, 9.694, 21.319], [0.689, 0.941, 24.62], [1.266, 6.0, 20.272], [9.831, 6.072, 19.068], [0.757, 8.437, 12.118], [1.788, 6.119, 18.344], [1.728, 2.688, 23.771], [0.688, 7.935, 24.618], [3.044, 7.873, 20.015], [1.681, 9.718, 19.956], [4.467, 2.679, 17.532], [10.484, 2.184, 14.921], [2.42, 2.628, 21.897], [1.405, 5.421, 14.164], [7.155, 2.535, 16.465], [10.37, 4.32, 10.237], [7.879, 8.656, 14.154], [2.978, 8.129, 12.471], [1.958, 9.146, 18.009], [3.023, 2.963, 15.384], [3.007, 5.345, 15.376], [4.85, 8.772, 15.496], [9.684, 0.552, 12.735], [0.034, 10.01, 15.072], [8.704, 8.951, 16.058], [5.037, 8.615, 18.127], [2.601, 9.298, 14.056], [9.953, 5.595, 14.436], [4.895, 5.303, 12.525], [9.499, 2.814, 16.856], [9.229, 8.793, 12.751], [1.799, 3.847, 11.134], [0.283, 0.719, 20.086], [7.525, 4.484, 18.056], [9.878, 7.375, 15.484]]}, "structure_after_r2SCAN": {"cell_angstrom": [10.5, 10.5, 30.0], "elements": "O O Si O Si Si Si O O O O Si O O O O O O O Si O Si O Si O Si Si O O Si O Si O O O O O Si O O Si O Si Si O O Si O O O O Si Si O O O Si O Si O O O O O O O O Si O Si Si O O O O O Hf O O Hf Hf Hf O O Hf O O O O O Hf O O Hf Hf Hf Hf O O O O O Hf O Hf O O O Hf O O O O O O O Hf Hf Hf Hf Hf O Hf Hf O O O O O O Hf O O Hf O O O Hf O O Hf O O O O O O O Ce O O Ce O O O Sc O O Sc Sc Ce Sc Ce O O O", "tags": "1010111001001001011010101001001001000011101110100000010011100111011000101121211111112112222112121211112112212112222211111121211111112111122111111111111111111111111111", "positions_angstrom": [[3.604, 1.474, 10.233], [4.858, 1.587, 7.849], [5.058, 6.97, 9.686], [4.294, 5.002, 6.927], [6.552, 0.672, 15.762], [4.008, 0.383, 11.347], [9.608, 1.216, 11.264], [9.667, 4.363, 6.332], [8.791, 8.791, 8.475], [8.722, 0.351, 17.603], [9.619, 6.216, 7.995], [8.195, 3.984, 6.952], [4.332, 6.258, 10.938], [8.882, 0.385, 5.38], [7.023, 5.058, 6.596], [0.557, 1.899, 11.495], [2.601, 3.229, 6.116], [3.252, 9.49, 11.047], [7.794, 9.087, 11.741], [2.325, 1.642, 6.217], [9.929, 7.281, 10.266], [7.65, 1.052, 6.226], [3.236, 3.83, 12.958], [9.894, 7.629, 8.731], [5.37, 8.42, 12.756], [5.708, 5.776, 7.184], [1.197, 8.036, 6.456], [4.983, 3.937, 15.288], [0.794, 8.129, 8.053], [0.125, 5.529, 6.901], [5.944, 8.204, 10.183], [8.999, 10.402, 8.481], [2.305, 1.253, 7.82], [5.914, 3.3, 12.799], [0.942, 1.291, 5.474], [7.701, 0.554, 7.778], [5.988, 5.991, 8.772], [3.509, 1.893, 8.726], [7.979, 0.419, 14.978], [7.468, 4.586, 11.105], [2.68, 1.754, 16.836], [0.524, 9.231, 5.603], [6.231, 9.095, 11.504], [5.582, 8.416, 16.93], [8.543, 3.98, 13.603], [8.339, 3.732, 8.549], [0.147, 6.953, 11.64], [3.242, 3.494, 8.736], [4.696, 9.592, 7.292], [5.389, 7.23, 6.522], [7.774, 2.646, 6.173], [4.857, 0.524, 6.591], [4.173, 8.086, 7.2], [8.485, 2.325, 10.901], [3.883, 7.493, 8.694], [3.593, 0.827, 5.608], [8.594, 3.803, 10.185], [5.609, 0.087, 11.29], [7.252, 4.288, 12.722], [1.544, 5.079, 7.561], [6.196, 0.616, 5.693], [3.544, 1.051, 12.723], [5.349, 0.775, 14.742], [1.512, 6.085, 11.594], [0.556, 6.672, 5.835], [9.465, 0.215, 10.01], [9.5, 6.561, 12.72], [10.387, 0.167, 5.96], [2.803, 8.039, 6.339], [2.924, 4.26, 7.331], [9.498, 0.679, 14.392], [10.269, 0.291, 7.571], [4.595, 2.169, 21.324], [8.057, 0.376, 21.819], [5.659, 3.918, 22.8], [6.785, 7.391, 16.494], [1.384, 5.664, 23.777], [7.268, 2.12, 20.188], [9.544, 2.397, 18.954], [1.217, 2.206, 19.892], [5.926, 7.358, 14.375], [4.377, 2.307, 13.971], [6.383, 9.869, 16.754], [8.027, 7.478, 21.86], [9.069, 0.416, 23.555], [2.383, 0.208, 16.408], [-0.042, 3.8, 20.651], [5.657, 0.417, 22.807], [7.855, 2.165, 23.901], [2.713, 7.416, 23.738], [6.547, 5.67, 22.182], [2.508, 0.424, 20.008], [1.496, 2.242, 17.848], [1.384, 9.161, 23.78], [3.689, 7.419, 21.913], [6.547, 2.167, 22.182], [8.479, 0.484, 19.684], [7.853, 5.66, 23.897], [2.453, 3.874, 20.105], [6.54, 5.695, 13.279], [7.53, 9.174, 19.984], [2.134, 5.716, 21.942], [9.071, 3.916, 23.542], [0.033, 7.55, 20.376], [1.504, 9.046, 15.843], [2.709, 0.414, 23.728], [10.132, 2.158, 22.838], [2.0, 6.858, 16.17], [6.547, 9.168, 22.185], [7.985, 3.939, 21.84], [4.595, 5.651, 21.336], [7.852, 9.162, 23.908], [10.131, 5.663, 22.841], [10.131, 9.162, 22.85], [5.656, 7.418, 22.809], [0.344, 3.911, 24.615], [3.618, 3.896, 21.865], [3.618, 0.43, 21.853], [8.537, 7.359, 19.863], [8.359, 3.966, 19.829], [5.427, 3.641, 17.212], [9.121, 7.896, 17.951], [9.069, 7.416, 23.55], [-0.107, 6.371, 17.335], [2.711, 3.918, 23.727], [7.24, 5.763, 20.222], [4.085, 5.278, 17.331], [2.142, 9.124, 21.89], [4.001, 6.304, 13.827], [9.784, 4.724, 16.399], [3.118, 6.994, 18.063], [4.635, 9.174, 21.328], [0.344, 0.416, 24.624], [0.956, 5.482, 20.279], [9.532, 5.58, 19.093], [0.606, 8.403, 12.24], [1.505, 5.69, 18.367], [1.383, 2.163, 23.775], [0.343, 7.41, 24.622], [2.737, 7.39, 20.003], [1.358, 9.187, 19.955], [4.131, 2.163, 17.501], [10.119, 1.984, 15.022], [2.089, 2.105, 21.899], [0.964, 4.774, 14.014], [6.753, 2.091, 16.49], [10.067, 4.366, 10.575], [7.689, 8.277, 14.355], [2.881, 7.976, 12.422], [1.591, 8.563, 17.941], [2.752, 2.576, 15.377], [2.854, 4.972, 15.286], [4.574, 8.188, 15.684], [9.371, 0.477, 12.762], [-0.289, 9.796, 14.935], [8.454, 8.757, 16.27], [4.799, 8.135, 18.277], [2.456, 8.867, 14.192], [9.651, 5.452, 14.475], [4.705, 5.047, 12.419], [9.023, 2.497, 16.909], [9.119, 8.646, 13.043], [1.145, 3.862, 11.989], [-0.069, 0.155, 20.049], [7.283, 3.952, 18.05], [9.952, 7.32, 15.555]]}, "run_times": ["melt and quench of 2 cells with the learned potential PET-MAD, 64 runs (166 atoms): 2,159 to 4,455 s each on 4 vCPUs (AMD EPYC, Intel Xeon).", "r²SCAN relaxation, 127 runs (166 atoms): 387 to 5,953 s each on 16 vCPUs (AMD EPYC, Intel Xeon).", "HSE06 single point, 4 runs (166 atoms): 468 to 1,099 s each on 16 vCPUs (AMD EPYC, Intel Xeon)."]}